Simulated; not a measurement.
{"material": "amorphous SiO₂/largely crystalline HfO₂ with an oxide layer of 75% Nb and 25% Ca", "family": "dipole layers between amorphous silica and largely crystalline hafnia", "design": {"dopant": "Ca", "codopant": "Nb", "share": 75}, "added_cations_1e14_per_cm2": {"Ca": 1.81, "Nb": 5.44}, "method": "Learned potentials made this structure. NEP89 quenched the two films, and PET-MAD relaxed them, and then, with every mass set to 25 u, melted the middle of the stack at 5000 K, held it at 3200 K for 4.5 ps, cooled it to 1400 K in 9 ps and then to 100 K, and relaxed it. r²SCAN at 500 eV (PAW, Γ point, dipole correction) then relaxed it for up to 12 steps, towards 0.12 eV/Å. Atoms tagged 0 stayed where the potentials put them, and those tagged 2 moved as one body. The undoped stacks' and crystalline oxides' values were calculated beforehand in the DFT code, with the same PAW files. A threshold shift is the vacuum step of a blank, which is the same stack with a layer of HfO₂, less this stack's.", "check_against_measurements": "This method missed its check: for six elements, differences between mean shifts were 0.32 V off, where 0.25 was allowed and predicting no change gives 0.44. That supports a large change's direction, and not its size. The other quantities are unchecked. No measured shift was compared for Ca. No measured shift was compared for Nb.", "limits": "There is no silicon channel, gate metal or fixed charge, and the layer was put at the interface by hand. The potentials have no explicit long-range electrostatics. PET-MAD's energies favour large dipoles more than r²SCAN's do, so it probably exaggerates differences between layers. The slab's free faces can set its gap. The melt's height is fixed by an assumed volume for each oxide, which the added thickness mostly repeats.", "note": "This is one small glass. Its step scatters from glass to glass by 0.6 to 1.2 V, depending on the layer, so only the mean of many is a prediction. A state's shares are as the DFT code divides it among the atoms, and another division would give other shares.", "zero_of_the_shifts": "The blank only adds HfO₂ to HfO₂, which should shift nothing, yet its vacuum step lies 0.26 ± 0.05 V from that of the stack with no layer, for an unknown cause. So the zero of these shifts is unsure by about that much, and those from the blank were mostly more negative than the measured ones.", "threshold_shift_of_all_cells_V": {"mean": -0.289, "standard_error": 0.073, "cells": 126, "mean_from_the_stack_with_no_layer": -0.029}, "r2SCAN": {"vacuum_step_hafnia_less_silica_eV": -3.261, "slab_gap_eV": 1.037, "highest_filled_state_shares": {"O": 0.92, "Si": 0.03, "Hf": 0.0, "Nb": 0.0, "Ca": 0.05}, "lowest_empty_state_shares": {"O": 0.31, "Si": 0.0, "Hf": 0.05, "Nb": 0.63, "Ca": 0.0}, "threshold_shift_V": 1.985, "largest_force_left_eV_per_angstrom": 0.078, "dopants": {"Ca": {"effective_coordination_number": 4.47, "oxygen_bond_angstrom": 2.281, "share_of_its_oxygens_on_Si": 0.5, "share_of_its_oxygens_on_Hf": 0.4}, "Nb": {"effective_coordination_number": 4.42, "oxygen_bond_angstrom": 1.908, "share_of_its_oxygens_on_Si": 0.43, "share_of_its_oxygens_on_Hf": 0.5}}, "Si_O_Si_bridges": 40, "oxygens_on_one_Si": 16, "O_O_bonds": 0}, "structure_from_the_learned_potentials": {"cell_angstrom": [10.5, 10.5, 30.0], "elements": "O O O O O O Si O Si Si Si O O O O O Si Si Si O O O O O O Si Si Si O O O Si O O O O Si O O O O Si O O O O Si Si O O Si Si O O Si O O O O O Si Si Si Si O O O Si O O O Si O O Hf O O Hf Hf Hf O O O Hf O O O O Hf O O O Hf O O Hf O O O O Hf O Hf O O Hf O O O O O O Hf Hf Hf O Hf Hf O O O Hf Hf O Hf O O O Hf O Hf O O O O O O O O Hf Hf O O Hf O O O O Nb O O Nb O O O O O Nb O Nb O Nb O Nb Ca O O Ca O", "tags": "0100011001001011101011011001110111101000011011110111000011000001101010102222111211211221221221212221112212222111221111111222111212112121212222111111111111111111111111111", "positions_angstrom": [[2.609, 7.785, 8.479], [5.24, 5.232, 12.301], [5.663, 5.964, 8.696], [4.306, 8.141, 6.531], [8.296, 1.01, 6.367], [7.02, 0.484, 12.52], [7.734, 1.82, 11.968], [8.242, 5.737, 7.691], [5.286, 4.387, 8.63], [5.908, 5.741, 13.69], [10.488, 8.053, 6.645], [6.395, 3.799, 7.62], [2.107, 3.551, 11.139], [2.153, 3.563, 5.911], [5.283, 3.754, 10.109], [0.025, 0.913, 10.875], [1.32, 3.875, 14.545], [8.825, 5.439, 6.204], [1.287, 8.109, 9.328], [3.838, 4.085, 7.968], [2.436, 0.928, 11.775], [8.239, 7.45, 15.421], [0.274, 1.742, 6.201], [6.826, 3.185, 12.168], [1.043, 7.248, 10.715], [6.728, 1.001, 6.698], [0.624, 3.317, 6.445], [1.221, 7.741, 12.243], [7.826, 7.026, 9.956], [8.191, 1.631, 10.435], [6.477, 1.127, 8.326], [5.026, 0.7, 9.028], [10.331, 4.398, 14.107], [5.262, 0.72, 10.661], [4.267, 2.729, 12.41], [6.797, 8.0, 7.715], [1.271, 10.464, 11.247], [1.538, 8.068, 6.127], [9.853, 0.628, 8.395], [2.889, 5.972, 6.456], [6.051, 10.086, 6.274], [2.828, 5.921, 16.081], [3.767, 1.511, 8.619], [4.785, 4.361, 5.551], [1.924, 2.722, 13.639], [1.15, 3.234, 16.016], [2.648, 2.528, 12.183], [9.284, 0.552, 9.888], [9.567, 6.902, 5.907], [1.57, 9.627, 9.883], [5.797, 10.192, 11.76], [7.859, 8.389, 10.822], [9.976, 4.324, 5.875], [4.895, 9.647, 8.595], [7.15, 6.618, 8.508], [6.222, 2.207, 5.714], [8.761, 9.535, 10.127], [2.996, 9.794, 14.857], [7.487, 4.775, 5.442], [0.604, 3.731, 7.999], [3.409, 4.463, 6.434], [5.507, 8.925, 7.277], [6.265, 3.812, 6.0], [5.317, 3.72, 11.713], [0.249, 7.047, 13.374], [0.049, 7.833, 8.297], [8.896, 2.274, 13.01], [2.859, 7.511, 6.895], [8.417, 8.266, 12.372], [9.984, 9.557, 6.296], [7.863, 3.578, 15.465], [9.77, 0.587, 6.788], [8.891, 3.593, 22.544], [1.898, 8.844, 22.551], [7.142, 10.258, 23.03], [3.642, 1.198, 24.558], [10.387, 7.558, 20.258], [8.674, 8.76, 17.002], [1.74, 3.112, 20.545], [5.393, 2.345, 24.132], [3.082, 7.452, 15.704], [3.239, 1.413, 17.426], [3.647, 8.889, 24.509], [10.183, 0.971, 19.381], [8.972, 5.31, 19.042], [1.895, 6.122, 22.742], [7.144, 6.448, 24.554], [0.092, 9.974, 20.809], [7.143, 5.008, 23.028], [1.894, 3.594, 22.547], [7.034, 5.512, 17.154], [5.397, 3.591, 22.545], [3.643, 10.257, 23.033], [7.138, 4.467, 20.783], [8.893, 8.842, 22.548], [6.967, 5.998, 19.227], [0.145, 6.448, 24.556], [5.392, 0.87, 22.744], [7.144, 1.199, 24.554], [2.312, 5.137, 14.767], [0.278, 6.27, 18.779], [2.743, 7.595, 12.757], [8.893, 2.345, 24.129], [3.645, 3.64, 24.503], [2.163, 6.793, 19.731], [1.896, 7.593, 24.134], [1.894, 0.872, 22.743], [0.143, 1.2, 24.556], [3.646, 6.446, 24.554], [3.596, 2.11, 20.837], [0.32, 4.781, 20.829], [3.689, 4.753, 20.843], [0.144, 10.259, 23.032], [3.644, 5.008, 23.028], [8.684, 8.66, 20.397], [7.811, 7.763, 18.512], [5.197, 3.346, 20.521], [3.551, 5.561, 18.888], [5.546, 1.71, 19.451], [10.414, 7.809, 17.538], [0.145, 3.083, 18.759], [5.394, 7.594, 24.13], [1.894, 2.345, 24.132], [0.143, 8.89, 24.507], [5.558, 8.689, 20.405], [10.411, 2.186, 21.036], [7.129, 9.963, 20.902], [8.894, 0.869, 22.741], [1.742, 8.66, 20.391], [5.392, 8.842, 22.545], [3.71, 0.62, 19.288], [7.155, 7.331, 20.833], [5.394, 6.12, 22.739], [2.585, 3.725, 18.751], [7.141, 8.891, 24.504], [1.747, 1.298, 19.533], [7.144, 3.642, 24.506], [3.7, 9.668, 20.88], [0.141, 3.641, 24.503], [0.144, 5.009, 23.029], [8.894, 7.594, 24.133], [8.895, 6.121, 22.742], [8.285, 1.988, 19.284], [9.129, 3.68, 20.348], [5.556, 4.572, 14.804], [5.398, 7.187, 14.132], [8.829, 10.018, 18.806], [6.374, 2.363, 17.162], [6.945, 0.89, 18.282], [4.776, 9.68, 12.882], [7.558, 5.565, 13.473], [9.27, 8.055, 14.039], [6.342, 8.867, 11.011], [5.04, 6.997, 19.334], [1.851, 5.862, 17.405], [7.373, 10.344, 16.791], [4.13, 5.202, 16.825], [5.989, 4.183, 16.618], [0.826, 9.333, 12.351], [3.838, 8.478, 14.018], [0.433, 0.793, 17.414], [8.523, 3.946, 13.879], [5.446, 4.451, 18.794], [1.595, 2.301, 17.555], [2.076, 2.744, 9.145], [9.902, 9.352, 15.167], [2.394, 9.456, 18.731], [1.644, 9.29, 16.586], [5.507, 9.934, 18.772]]}, "structure_after_r2SCAN": {"cell_angstrom": [10.5, 10.5, 30.0], "elements": "O O O O O O Si O Si Si Si O O O O O Si Si Si O O O O O O Si Si Si O O O Si O O O O Si O O O O Si O O O O Si Si O O Si Si O O Si O O O O O Si Si Si Si O O O Si O O O Si O O Hf O O Hf Hf Hf O O O Hf O O O O Hf O O O Hf O O Hf O O O O Hf O Hf O O Hf O O O O O O Hf Hf Hf O Hf Hf O O O Hf Hf O Hf O O O Hf O Hf O O O O O O O O Hf Hf O O Hf O O O O Nb O O Nb O O O O O Nb O Nb O Nb O Nb Ca O O Ca O", "tags": "0100011001001011101011011001110111101000011011110111000011000001101010102222111211211221221221212221112212222111221111111222111212112121212222111111111111111111111111111", "positions_angstrom": [[2.609, 7.785, 8.479], [5.336, 5.158, 12.322], [5.663, 5.964, 8.696], [4.306, 8.141, 6.531], [8.296, 1.01, 6.367], [7.022, 0.405, 12.542], [7.748, 1.718, 11.953], [8.242, 5.737, 7.691], [5.286, 4.387, 8.63], [6.075, 5.632, 13.682], [10.488, 8.053, 6.645], [6.395, 3.799, 7.62], [2.092, 3.469, 11.235], [2.153, 3.563, 5.911], [5.302, 3.738, 10.107], [0.033, 0.818, 10.938], [1.437, 3.628, 14.572], [8.825, 5.439, 6.204], [1.287, 8.069, 9.321], [3.838, 4.085, 7.968], [2.509, 0.825, 11.734], [8.37, 7.167, 15.399], [0.274, 1.742, 6.201], [6.872, 3.095, 12.152], [1.108, 7.175, 10.696], [6.728, 1.001, 6.698], [0.624, 3.317, 6.445], [1.321, 7.637, 12.228], [7.85, 6.969, 9.957], [8.203, 1.528, 10.427], [6.477, 1.127, 8.326], [5.031, 0.698, 9.032], [10.469, 4.212, 14.144], [5.3, 0.687, 10.665], [4.318, 2.67, 12.408], [6.797, 8.0, 7.715], [1.305, 10.386, 11.257], [1.538, 8.068, 6.127], [9.853, 0.628, 8.395], [2.889, 5.972, 6.456], [6.051, 10.086, 6.274], [3.021, 5.65, 16.062], [3.771, 1.53, 8.681], [4.785, 4.361, 5.551], [2.014, 2.457, 13.677], [1.26, 2.985, 16.048], [2.709, 2.404, 12.188], [9.33, 0.482, 9.892], [9.567, 6.902, 5.907], [1.55, 9.576, 9.881], [5.817, 10.126, 11.737], [7.907, 8.332, 10.814], [9.976, 4.324, 5.875], [4.895, 9.647, 8.595], [7.15, 6.618, 8.508], [6.222, 2.207, 5.714], [8.84, 9.453, 10.127], [3.196, 9.57, 14.952], [7.487, 4.775, 5.442], [0.604, 3.731, 7.999], [3.409, 4.463, 6.434], [5.507, 8.925, 7.277], [6.265, 3.812, 6.0], [5.37, 3.656, 11.704], [0.324, 6.9, 13.317], [0.049, 7.833, 8.297], [8.952, 2.139, 12.974], [2.859, 7.511, 6.895], [8.461, 8.172, 12.366], [9.984, 9.557, 6.296], [7.969, 3.395, 15.414], [9.77, 0.587, 6.788], [9.085, 3.21, 22.527], [2.092, 8.462, 22.534], [7.335, 9.875, 23.013], [3.835, 0.816, 24.542], [10.57, 7.212, 20.236], [8.809, 8.421, 16.979], [1.928, 2.761, 20.529], [5.587, 1.962, 24.115], [3.263, 7.17, 15.663], [3.433, 1.138, 17.428], [3.84, 8.507, 24.493], [10.377, 0.616, 19.353], [9.15, 4.971, 19.042], [2.088, 5.74, 22.725], [7.338, 6.066, 24.537], [0.283, 9.624, 20.796], [7.336, 4.625, 23.011], [2.087, 3.212, 22.53], [7.201, 5.249, 17.15], [5.59, 3.208, 22.528], [3.836, 9.874, 23.016], [7.32, 4.108, 20.778], [9.086, 8.459, 22.531], [7.15, 5.658, 19.232], [0.338, 6.066, 24.539], [5.585, 0.488, 22.727], [7.337, 0.817, 24.537], [2.469, 4.855, 14.776], [0.461, 5.932, 18.765], [2.829, 7.449, 12.776], [9.086, 1.963, 24.112], [3.838, 3.257, 24.487], [2.347, 6.451, 19.738], [2.089, 7.211, 24.117], [2.087, 0.489, 22.726], [0.336, 0.817, 24.54], [3.839, 6.064, 24.538], [3.792, 1.759, 20.797], [0.507, 4.422, 20.822], [3.886, 4.396, 20.83], [0.337, 9.876, 23.015], [3.837, 4.625, 23.011], [8.866, 8.311, 20.364], [7.964, 7.446, 18.534], [5.39, 3.005, 20.489], [3.732, 5.237, 18.873], [5.736, 1.374, 19.414], [10.548, 7.462, 17.534], [0.316, 2.736, 18.751], [5.588, 7.212, 24.113], [2.087, 1.962, 24.115], [0.336, 8.508, 24.49], [5.742, 8.349, 20.372], [10.596, 1.834, 21.013], [7.321, 9.609, 20.89], [9.087, 0.486, 22.725], [1.929, 8.313, 20.374], [5.585, 8.46, 22.528], [3.888, 0.281, 19.25], [7.347, 6.975, 20.834], [5.588, 5.737, 22.722], [2.728, 3.43, 18.743], [7.334, 8.508, 24.487], [1.933, 0.968, 19.505], [7.337, 3.259, 24.489], [3.885, 9.312, 20.863], [0.334, 3.259, 24.486], [0.337, 4.627, 23.012], [9.088, 7.212, 24.116], [9.088, 5.738, 22.725], [8.477, 1.649, 19.259], [9.315, 3.324, 20.324], [5.722, 4.468, 14.796], [5.608, 7.097, 14.132], [9.023, 9.684, 18.774], [6.589, 2.078, 17.133], [7.121, 0.598, 18.229], [4.796, 9.552, 12.835], [7.718, 5.437, 13.436], [9.342, 7.859, 13.999], [6.397, 8.83, 10.975], [5.223, 6.654, 19.338], [2.053, 5.599, 17.394], [7.488, 9.992, 16.779], [4.314, 4.916, 16.819], [6.185, 3.927, 16.565], [0.937, 9.228, 12.374], [3.989, 8.3, 14.008], [0.625, 0.469, 17.389], [8.663, 3.804, 13.84], [5.632, 4.115, 18.772], [1.764, 1.989, 17.532], [2.11, 2.826, 9.162], [9.996, 9.093, 15.203], [2.56, 9.115, 18.716], [1.779, 8.947, 16.559], [5.666, 9.596, 18.761]]}, "run_times": ["melt and quench of 2 cells with the learned potential PET-MAD, 64 runs (169 atoms): 3,051 to 6,367 s each on 4 vCPUs (AMD EPYC).", "r²SCAN relaxation, 128 runs (169 atoms): 98 to 828 s each on 16 vCPUs (AMD EPYC, Intel Xeon).", "HSE06 single point, 3 runs (169 atoms): 492 to 898 s each on 16 vCPUs (AMD EPYC, Intel Xeon)."]}